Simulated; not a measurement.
{"formula": "Y4Pd15Sn", "space_group": "P4/mmm", "property": "electric field gradients and quadrupole couplings", "method": {"name": "r²SCAN", "program": "our DFT code", "known_error": "In our tests on 74 crystals, 83 quadrupole couplings of various elements lay typically 10% from the measured ones, and within 25% four times in five, though small ones can be far off."}, "notes": ["The gradients are for atoms at rest. Vzz is the tensor's principal value of largest size. A coupling is the size of eQVzz/h, for the isotope's tabulated quadrupole moment Q (Stone, IAEA, INDC(NDS)-0833, 2021). A site's number counts its element's sites in the structure's order.", "Spin–orbit coupling is left out, which can move the gradients at and beside Sn. In our tests it moved some heavy elements' by next to nothing, and Bi's in Bi₂Se₃ by over half."], "caution": "Some of these results are doubtful; see the notes after them.", "values": {"sites": {"Y1": {"Vzz_1e21_V_per_m2": 0.21, "asymmetry": 0.0}, "Y2": {"Vzz_1e21_V_per_m2": 0.13, "asymmetry": 0.0}, "Pd1": {"Vzz_1e21_V_per_m2": -7.37, "asymmetry": 0.0, "Vzz_axis": "along c", "isotope": "105Pd", "quadrupole_coupling_size_MHz": 118, "highest_NQR_line_MHz": 35.3}, "Pd2": {"Vzz_1e21_V_per_m2": -10.1, "asymmetry": 0.02, "Vzz_axis": "at right angles to c", "isotope": "105Pd", "quadrupole_coupling_size_MHz": 162, "highest_NQR_line_MHz": 48.5}, "Pd3": {"Vzz_1e21_V_per_m2": -11.0, "asymmetry": 0.0, "Vzz_axis": "along c", "isotope": "105Pd", "quadrupole_coupling_size_MHz": 176, "highest_NQR_line_MHz": 52.8}, "Pd4": {"Vzz_1e21_V_per_m2": -10.3, "asymmetry": 0.0, "Vzz_axis": "along c", "isotope": "105Pd", "quadrupole_coupling_size_MHz": 164, "highest_NQR_line_MHz": 49.3}, "Pd5": {"Vzz_1e21_V_per_m2": -8.66, "asymmetry": 0.01, "Vzz_axis": "at right angles to c", "isotope": "105Pd", "quadrupole_coupling_size_MHz": 138, "highest_NQR_line_MHz": 41.5}, "Pd6": {"Vzz_1e21_V_per_m2": -10.4, "asymmetry": 0.02, "Vzz_axis": "at right angles to c", "isotope": "105Pd", "quadrupole_coupling_size_MHz": 167, "highest_NQR_line_MHz": 50.0}, "Sn": {"Vzz_1e21_V_per_m2": -2.53, "asymmetry": 0.0}}}, "structure": {"cell": {"a": 4.085, "c": 20.308}, "sites": [["Y", "2g", 0, 0, 0.1974], ["Y", "2g", 0, 0, 0.3992], ["Pd", "1c", 0.5, 0.5, 0], ["Pd", "2e", 0, 0.5, 0.5], ["Pd", "2h", 0.5, 0.5, 0.1958], ["Pd", "2h", 0.5, 0.5, 0.3985], ["Pd", "4i", 0, 0.5, 0.0945], ["Pd", "4i", 0, 0.5, 0.2977], ["Sn", "1a", 0, 0, 0]], "relaxed_in": "r²SCAN", "starting_structure": "a calculated one from the Alexandria database"}, "ground_state": {"method": "r²SCAN", "program": "our DFT code", "energy_above_hull_meV_per_atom": 2, "magnetic_order": "none"}, "notes_on_the_results": {"notes": ["By Löwdin's projections, Pd3's d orbitals hold 9.38 electrons, and dxy + dx²−y² − (dxz + dyz)/2 − dz² is −0.02, with z along the axis of Vzz; Pd4's d orbitals hold 9.39 electrons, and dxy + dx²−y² − (dxz + dyz)/2 − dz² is −0.02, with z along the axis of Vzz; Pd6's d orbitals hold 9.39 electrons, and dxy + dx²−y² − (dxz + dyz)/2 − dz² is −0.02, with z along the axis of Vzz. These counts move charge from anions to cations, so they compare only between sites with like neighbours, and to about 0.03 electron. A positive imbalance makes Vzz more positive, but uneven p orbitals, which aren't counted, often outweigh it.", "The gradient at Pd1, Pd2, Pd3, Pd4, Pd5 and Pd6 is what is left of large parts that cancel. In our repeats of gradients over 0.3 × 10²¹ V/m² that passed our other checks, our DFT code's and VASP's sizes differed by over a quarter at 3 of 36 sites of Pd and 12 of 55 of Pt.", "At Y1, Y2 and Sn, a coarser mesh of k-points may change the gradient by up to a quarter, or by 0.04 × 10²¹ V/m² where it is small."]}, "run_times": {"this_property": ["Our DFT code, r²SCAN single point with electric field gradients, 2 runs (20 atoms): 14 s (288 k-points) and 26 s (576 k-points) on 16 vCPUs.", "Our DFT code, r²SCAN single point (20 atoms, 676 k-points): 58 s on 16 vCPUs (Intel Xeon).", "Together these used 26 vCPU-minutes."]}}